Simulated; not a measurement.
{"fragment": "BBr3", "formula": "BBr3", "face": "Mo(111)", "about": "Part of a network of reactions for the thermal atomic layer deposition of Mo on itself. The slab was cut from the crystal at rev-vdW-DF2's lattice (a = 3.149 Å), and is 9.7 Å thick, with its lowest 50% of atoms held. In rev-vdW-DF2 its surface energy is 8% above that of the lowest face that was tried, (110). In rev-vdW-DF2's tests of this slab with Cl, CO and an adatom, a finer k-mesh than the energies' moved an energy of adsorption by up to 0.03 eV (1.5%), a wider cell (where the site was the same) by 0.010 eV (0.6%), and more held layers by 0.06 eV (3.7%), where the percentages are of those energies' mean size.", "method": "Plane-wave PAW DFT. rev-vdW-DF2 made the structures and vibrations, from starts that learned potentials proposed, and r²SCAN+rVV10, optB88-vdW and RPBE are single points on those structures. optB88-vdW is close kin to rev-vdW-DF2, so their agreement shows little, and RPBE has no dispersion, so it binds large fragments too weakly. A star marks what is adsorbed. Each fragment is alone in its cell on a clean face, where a film that grows is crowded and rough. Energies are electronic, with no zero-point energy unless they say so. The slab is Mo84, with its lowest 42 atoms held, in a cell of 1.20 nm² by 25 Å, with a dipole correction. Its k-mesh is 2×2 shifted for structures and 3×3 shifted for energies, which are extrapolated from a Gaussian smearing of 0.2 eV. Each energy had a search for lower electronic states. rev-vdW-DF2's also tested for a magnet, and the other methods have spin only where it found one. Free molecules and solids were relaxed in rev-vdW-DF2 too, in cells and meshes of their own, and each method has one cutoff for them and the slab. Atoms count as bonded within 1.22 times the sum of their covalent radii plus 0.1 Å, and hollows of different stacking aren't told apart. Wavenumbers are with the slab held still, so by the reduced mass the stretch of a bond to one of its atoms is too low, by up to about half where that atom is much the lighter.", "search": "The learned potential PET-MAD relaxed 112 starts, which were made by docking it at random sites. It then tried 64 changes to the lowest. Another learned potential relaxed 144 more starts. DFT relaxed 2 of the proposed structures.", "known_errors": ["Against 9 binding energies of H, O and small molecules on Ru, Rh and Ir, derived from measurements, the mean absolute error was 0.33 eV (29% of the mean size) in rev-vdW-DF2, 0.49 (43%) in r²SCAN+rVV10, 0.33 (29%) in optB88-vdW and 0.29 (25%) in RPBE. In rev-vdW-DF2, all of them were too strong. RPBE's error is mostly that of NH₃ and two alkanes, which it binds too weakly or not at all. In rev-vdW-DF2, 7 differences between them of over 0.2 eV (0.61 on average) were 25% off, and 100% had the right sign. So rev-vdW-DF2 missed our pass mark (0.2 eV and 25%, with differences under 50% off and 85% right in sign). Trends between faces are barely tested. No measured case had a halogen, a precursor or a large ligand, or was on Mo or a compound.", "A random 75 early fragments were searched again, about three times as hard and from another seed. In rev-vdW-DF2 that found a state over 0.1 eV lower (3% of a mean formation energy) in 6 of them, by at most 0.8 eV. The larger ones among them had had about 50 to 65 starts on PET-MAD, where later ones have 112."], "first_starts_that_became_something_else_on_PET-MAD": {"B* + 3 Br*": 85, "BBr* + 2 Br*": 7}, "adsorption_energy_eV": {"reaction": "BBr3(g) → BBr3*", "rev-vdW-DF2": -3.04, "r²SCAN+rVV10": -3.39, "optB88-vdW": -3.09, "RPBE": -1.93, "range": "1.46 eV, 51% of their mean size (0.35 eV without RPBE)", "signs": "agree"}, "formation_energy_eV": {"reaction": "3 HBr(g) + BH3(g) → BBr3* + 3 H2(g)", "rev-vdW-DF2": -5.13, "r²SCAN+rVV10": -5.48, "optB88-vdW": -5.19, "RPBE": -3.77, "range": "1.71 eV, 35% of their mean size (0.35 eV without RPBE)", "signs": "agree"}, "desorption": {"about": "Whole, by detailed balance with an ideal gas, assuming that every collision sticks with no barrier, on 15 sites a nm². It may react sooner. The adsorbate's atoms vibrate harmonically on a rigid slab, with imaginary modes and those under 50 cm⁻¹ raised to that, which understates the entropy of what is loosely bound.", "°C": [200, 300, 400], "rev-vdW-DF2_zero_point_change_on_adsorbing_eV": -0.03, "free_energy_of_adsorption_at_10_Pa_eV": {"rev-vdW-DF2": [-1.8, -1.55, -1.3], "r²SCAN+rVV10": [-2.15, -1.9, -1.65], "optB88-vdW": [-1.85, -1.6, -1.36], "RPBE": [-0.69, -0.44, -0.19]}, "log10_rate_constant_per_s": {"rev-vdW-DF2": [-15.4, -10.0, -6.1], "r²SCAN+rVV10": [-19.2, -13.0, -8.8], "optB88-vdW": [-16.0, -10.4, -6.5], "RPBE": [-3.6, -0.2, 2.2], "range": [15.6, 12.8, 11.0], "range_without_RPBE": [3.8, 3.0, 2.7]}}, "in_rev-vdW-DF2": {"bonded": "Br to 1 Mo (×3); B to 1 Mo", "bonds_to_the_slab_Å": {"Br1–Mo(s)": [2.6], "B2–Mo(s)": [2.26], "Br3–Mo(s)": [2.61], "Br4–Mo(s)": [2.61]}, "own_bonds_Å": {"Br1–B2": 2.2, "B2–Br3": 2.18, "B2–Br4": 2.18}, "bader_charge_e": -0.97, "bader_charges_e": {"Br1": -0.44, "B2": 0.36, "Br3": -0.45, "Br4": -0.45}, "work_function_eV": {"clean": 4.27, "with_it": 4.35}, "d_band_centre_of_the_bonded_atoms_when_clean_eV": -0.12, "largest_move_of_a_slab_atom_Å": 0.11, "wavenumbers_cm-1": "21 21 23 106 108 132 134 151 153 288 303 450", "structure_Å": "Br1 0.00 0.00 2.64; B2 1.90 -0.36 1.59; Br3 2.52 -2.19 2.62; Br4 3.15 1.09 2.62; Mo(s) -0.59 0.12 0.11; Mo(s) 1.94 -0.37 -0.67; Mo(s) 2.78 -2.81 0.10; Mo(s) 3.63 1.58 0.10"}, "doubts": ["Some of these results are doubtful; see the notes after them."], "notes_on_the_results": {"doubts": ["In DFT 1 of its 2 starts didn't stay whole, and the lowest of those became B* + 3 Br*, so this minimum may be a high and short-lived one, whose energy is no guide to how strongly the face binds it."]}, "run_times": ["a search for a fragment's poses with the learned potential PET-MAD (88 atoms): 798 s on 16 vCPUs (Intel Xeon).", "relaxations with a learned potential, and not DFT (88 atoms): 22 s on one shared H100.", "rev-vdW-DF2 relaxation of a slab, 3 runs (84 to 88 atoms): 71 to 525 s each on 16 vCPUs (AMD EPYC, Intel Xeon).", "rev-vdW-DF2 single point on a slab, with a search for lower electronic states, 3 runs (84 to 88 atoms): 55 to 929 s each on 16 vCPUs (AMD EPYC, Intel Xeon).", "r²SCAN+rVV10 single point on a slab, with a search for lower electronic states, 2 runs (84 to 88 atoms): 183 to 1,179 s each on 16 vCPUs (AMD EPYC, Intel Xeon).", "optB88-vdW single point on a slab, with a search for lower electronic states, 2 runs (84 to 88 atoms): 81 to 93 s each on 16 vCPUs (Intel Xeon).", "RPBE single point on a slab, with a search for lower electronic states, 2 runs (84 to 88 atoms): 64 to 168 s each on 16 vCPUs (AMD EPYC, Intel Xeon).", "rev-vdW-DF2 force constants of an adsorbate by finite differences in the DFT code (88 atoms): 605 s on 16 vCPUs (AMD EPYC)."]}